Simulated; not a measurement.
{"formula": "C30H26F8N4O2", "space_group": "P-1", "property": "refractive index and optical absorption", "method": {"name": "r²SCAN+rVV10 by independent particles, moved to HSE06's gap, without excitons, local fields, phonons or spin–orbit coupling", "program": "dft", "known_error": "In our tests on three crystals of molecules or rare-gas atoms the refractive index was 6 to 9% too high, partly because their relaxed cells are denser than the measured ones."}, "notes": ["Local fields, which are strong in a molecule or a molecular ion, would lower the index most along its bonds, and can halve the birefringence, though they hardly changed a carbonate's.", "The onsets rest on HSE06's gap, which is too narrow in such crystals, and leave out excitons, which lower a real edge and so take back much of that error, or reverse it. In our two tests, that gap lay 0.3 and 0.4 eV above the measured edge of absorption.", "Coordinates of k are in the reciprocal axes of the conventional cell.", "The remaining notes are on the crystal's structure and ground state.", "In a crystal of molecules, the gap in r²SCAN+rVV10 was typically 35 to 45% narrower than by G₀W₀ in our tests."], "structure": {"cell": {"a": 8.279, "b": 9.028, "c": 9.034, "alpha": 93.61, "beta": 99.04, "gamma": 106.62}, "sites": [["C", "2i", 0.0385, 0.032, 0.3566], ["C", "2i", 0.0595, 0.1169, 0.6206], ["C", "2i", 0.0694, 0.3755, 0.7479], ["C", "2i", 0.0816, 0.0683, 0.205], ["C", "2i", 0.0984, 0.1502, 0.4782], ["C", "2i", 0.1219, 0.2422, 0.7487], ["C", "2i", 0.1298, 0.4953, 0.8644], ["C", "2i", 0.2019, 0.3086, 0.451], ["C", "2i", 0.2373, 0.2372, 0.8767], ["C", "2i", 0.247, 0.492, 0.9926], ["C", "2i", 0.2973, 0.3567, 0.9938], ["C", "2i", 0.2954, 0.7689, 0.115], ["C", "2i", 0.3113, 0.6188, 0.1141], ["C", "2i", 0.3395, 0.8006, 0.6741], ["C", "2i", 0.4064, 0.6202, 0.259], ["H", "2i", 0.0184, 0.1508, 0.1587], ["H", "2i", 0.0428, 0.9646, 0.1241], ["H", "2i", 0.1227, 0.3647, 0.3803], ["H", "2i", 0.2192, 0.1226, 0.214], ["H", "2i", 0.2362, 0.8249, 0.0299], ["H", "2i", 0.2596, 0.3851, 0.5555], ["H", "2i", 0.2559, 0.8655, 0.623], ["H", "2i", 0.2791, 0.6765, 0.6365], ["H", "2i", 0.3047, 0.2996, 0.3922], ["H", "2i", 0.3538, 0.8189, 0.7965], ["H", "2i", 0.4018, 0.9628, 0.2897], ["H", "2i", 0.4467, 0.5278, 0.3074], ["H", "2i", 0.4954, 0.8219, 0.5277], ["O", "2i", 0.5063, 0.852, 0.6376], ["N", "2i", 0.375, 0.8458, 0.2503], ["N", "2i", 0.4446, 0.7578, 0.3392], ["F", "2i", 0.0438, 0.61, 0.3692], ["F", "2i", 0.0698, 0.6184, 0.8519], ["F", "2i", 0.2954, 0.1134, 0.8885], ["F", "2i", 0.4105, 0.3403, 0.1106]], "relaxed_in": "r²SCAN+rVV10", "starting_structure": "a measured one from the Crystallography Open Database"}, "values": {"refractive_index_at_long_wavelengths": 1.77, "electronic_permittivity": 3.14, "refractive_index_at_589_nm": 1.83, "refractive_index_at_589_nm_by_polarisation": {"at 26° from a": 1.58, "at 40° from b": 1.82, "at 50° from b": 2.06}, "birefringence_at_long_wavelengths": 0.396, "birefringence_at_589_nm": 0.471, "abbe_number": 17, "onset_of_direct_absorption_at_1_per_μm_eV": 4.19, "onset_above_band_gap_eV": 0.02, "onset_of_direct_absorption_at_10_per_μm_eV": 4.19, "direct_absorption_at_589_nm_per_μm": 0, "efficiency_of_an_ideal_solar_cell_0.5_μm_thick_by_direct_absorption_percent": 0.0}, "ground_state": {"method": "r²SCAN+rVV10", "program": "dft", "energy_above_hull_meV_per_atom": 325, "magnetic_order": "none"}, "notes_on_the_results": {"notes": ["Every transition is moved up by 0.69 eV, which makes the least direct gap 4.19 eV, as in HSE06. The band gap in HSE06 is 4.17 eV, and without phonons nothing is absorbed between the two.", "The transition across r²SCAN+rVV10's least direct gap, at the zone-boundary point k = (0.5, 0, −0.5), is allowed: its Kane energy 2|p|²/m is 2.25 eV, as a mean over polarisations.", "The polarisations' onsets lie close together: their spread, from where one reaches 1 per μm to where all do, is 0.04 eV.", "Up to 11 eV, the mean ε₂, smoothed by 0.1 eV, has 5 peaks, of which the lowest in energy and the most prominent are 5.2 at 4.3 eV, 3.3 at 4.8 eV, 3.1 at 5.9 eV and 1.3 at 7.4 eV.", "The remaining notes are on the crystal's structure and ground state.", "Its volume ends 6% smaller than in the measured structure from which it began. The calculation leaves out thermal and zero-point expansion."]}, "run_times": {"this_property": ["HSE06 single point with band energies (70 atoms, 12 k-points, bands at 7 k-points): 18 s on 32 vCPUs (AMD EPYC).", "r²SCAN+rVV10 single point with independent-particle optics (70 atoms, 36 k-points, 277 bands, k·p interpolation between the k-points): 74 s on 16 vCPUs (Intel Xeon).", "r²SCAN+rVV10 single point with independent-particle optics (70 atoms, 36 k-points, 1 k-point for the optics, 96 empty bands): 44 s on 16 vCPUs (Intel Xeon).", "Together these used 41 vCPU-minutes."]}}